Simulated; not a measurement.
{"formula": "LiFePO4", "space_group": "Pnma", "property": "Bader charges", "method": {"name": "r²SCAN+U (U = 2.5 eV on Fe), with Bader's analysis of the density", "program": "our DFT code", "known_error": "In our tests on over 100 crystals, our DFT code's and VASP's mean charges of an element differed by 0.01 e in the median, and by about 0.3 e at most, in perchlorates, where our DFT code's match a calculation with all the electrons."}, "notes": ["A Bader charge is not an oxidation state: in a salt it's usually smaller, and in an alloy it also counts how the atoms share the space.", "Our own script averages the atoms' charges, and gives any maximum of the density on a bond between two like atoms of a non-metal or metalloid to those atoms.", "The remaining notes are on the crystal's structure and ground state.", "In our tests on oxides, the gap in r²SCAN with a U missed measured ones by 0.5 eV on average, and was about as often too wide as too narrow.", "r²SCAN+U can choose the wrong magnetic order, or give one to a crystal that really has none."], "caution": "The crystal's structure or ground state is in some doubt; see the notes after the results.", "structure": {"cell": {"a": 10.16, "b": 6.158, "c": 4.757}, "sites": [["Li", "4c", 0.2127, 0.25, 0.493], ["Fe", "4a", 0, 0, 0], ["P", "4c", 0.4021, 0.25, 0.9228], ["O", "4c", 0.0449, 0.25, 0.71], ["O", "4c", 0.4111, 0.25, 0.2483], ["O", "8d", 0.1625, 0.5447, 0.3045]], "relaxed_in": "r²SCAN+U (U = 2.5 eV on Fe)", "starting_structure": "a calculated one from the Materials Project"}, "values": {"mean_charges_e": {"Li": 0.92, "Fe": 1.5, "P": 3.85, "O": -1.57}, "mean_basin_volumes_Å3": {"Li": 3.3, "Fe": 10.2, "P": 2.8, "O": 14.5}}, "ground_state": {"method": "r²SCAN+U", "program": "our DFT code", "energy_above_hull_meV_per_atom": 65, "magnetic_order": "antiferromagnetic"}, "notes_on_the_results": {"notes": ["The remaining notes are on the crystal's structure and ground state.", "The crystal lies 65 meV per atom above another structure of this formula, a measured one (COD 4001845) in space group Pnma too but with its atoms arranged differently.", "In rougher runs, whose k-points may differ, another magnetic order lies only 1.6 meV per Fe above the one that is given, and has a gap in r²SCAN+U that is about 0.5 eV narrower."]}, "run_times": {"this_property": ["Our DFT code, r²SCAN+U single point with Bader charges (28 atoms, 120 k-points, spin-polarised): 57 s on 16 vCPUs (AMD EPYC)."]}}